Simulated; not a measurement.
{"formula": "RaHg4F12", "space_group": "Im-3m", "property": "optical response and colour of a metal", "method": {"name": "r²SCAN", "program": "dft", "known_error": "In our tests on 21 metals, its reflectance near 633 nm missed the measured one by 4 percentage points in the median, but by 19 to 28 in copper, TiN and AuAl₂, and in an earlier test by 38 in VN."}, "notes": ["The spectrum is that of independent particles, without local fields or spin–orbit coupling. The free electrons' damping isn't calculated, but taken as 0.1 eV. The transitions between bands are smeared by 0.1 eV, and their lifetimes, which would smooth peaks and dips, are left out.", "A reflectance is a flat surface's at normal incidence, and the colour is that of its mirror reflection in daylight. They and ε are means over polarisations. The film is free-standing and has that mean ε, and the sunlight is AM1.5G. The sphere is far smaller than the wavelength, and a value for a range is a mean over photon energy. The dip is the lowest clear local minimum from 390 to 750 nm, and its place is only rough.", "The lowest plasmon is taken as the first energy at which ε₁ rises through zero with an ε₂ under 2, or under 5 if that zero is sharp. The strongest peak of energy loss can lie far higher.", "The remaining notes are on the crystal's structure and ground state.", "Nearly all the compounds of Ra from which the hull is built are copies of like elements' compounds, so a missing competing phase is likelier than usual."], "caution": "The crystal's structure or ground state is in some doubt; see the notes after the results.", "structure": {"cell": {"a": 8.806}, "sites": [["Ra", "2a", 0, 0, 0], ["Hg", "8c", 0.25, 0.25, 0.25], ["F", "24h", 0, 0.2319, 0.2319]], "relaxed_in": "r²SCAN", "starting_structure": "a guess, made by putting other elements into another crystal's structure, with its cell estimated from like compounds, by learned potentials and a fit to DFT's volumes"}, "values": {"unscreened_plasma_energy_of_free_electrons_eV": 2.67, "lowest_plasmon_eV": 1.82, "interband_onset_eV": null, "width_of_clear_window_above_plasmon_eV": 2.87, "reflectance_percent": {"450 nm": 1, "550 nm": 1, "633 nm": 10, "650 nm": 13}, "permittivity_at_633_nm": {"ε1": 0.25, "ε2": 0.43}, "dip_in_reflectance": {"wavelength_nm": 530, "reflectance_percent": 0}, "interband_ε2": {"0.5 eV": 6.9, "0.75 eV": 1.7, "1 eV": 0.57, "1.25 eV": 0.25, "1.5 eV": 0.14, "2 eV": 0.33, "3 eV": 0.05, "5 eV": 2.1}, "colour_CIELAB": {"L*": 18, "a*": 31, "b*": 19, "C*": 36}, "sunlight_absorbed_by_an_opaque_piece_percent": 56, "daylight_through_a_10_nm_film_percent": 97, "absorption_of_a_small_sphere_in_water_um2_per_um3": {"400 to 700 nm": 3.8, "700 to 1350 nm": 42}, "mean_interband_ε2_from_800_to_2500_nm": 1.3}, "ground_state": {"method": "r²SCAN", "program": "dft", "energy_above_hull_meV_per_atom": 37, "magnetic_order": "none"}, "notes_on_the_results": {"notes": ["The DFT code found the electrons' ground state again for the spectrum, with its own PAW datasets, at the structure that an earlier build had relaxed. The spectrum's ε₁ includes, at each photon energy, the part from the empty bands above those that are summed, and from the atoms' cores where their datasets allow that.", "With the transitions between bands, the lowest plasmon lies at 1.82 eV, where the mean ε₁ rises through zero and ε₂, with the free electrons' part, is 0.42.", "Up to 8 eV, the mean ε₂ of the transitions between bands has local peaks of 0.34 at 2.0 eV, 2.7 at 5.4 eV and 1.5 at 6.6 eV. It is already over 1 at 0.3 eV, the lowest energy that is looked at, so no onset is given. But it falls under 1 higher up. Counting only energies below 5 eV, it stays there longest from 0.86 eV, and that stretch ends at 4.69 eV. It stays under 1 from the plasmon up to 4.69 eV, which is a clear window of 2.87 eV.", "Between 0.5 and 5 eV, a small sphere of it in water absorbs with its most prominent peak at 1.23 eV, where its cross-section for each volume is 200 μm² per μm³ and ε is −3.5 + 0.65i. The sphere's plasmon needs ε₁ near −3.5 and a small ε₂.", "The remaining notes are on the crystal's structure and ground state.", "The crystal's relaxation began in space group Im-3 with 17 atoms in the primitive cell, and ended within 0.03 Å of the higher symmetry of space group Im-3m.", "The ground state's Fermi level lies about 0.4 eV below a gap of about 1.7 eV, with 2 holes between them for every 17 atoms.", "By the formula's charges, there are holes on its Hg or its anions, which r²SCAN may spread too far. So the real crystal may have moments or a gap, as most other salts with such holes do in our calculations."]}, "run_times": {"this_property": ["r²SCAN single point with independent-particle optics (17 atoms, 6×6×6 k-mesh, 104 empty bands, k·p interpolation between the k-points): 22 s on 16 vCPUs (Intel Xeon)."]}}